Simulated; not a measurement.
{"formula": "Ba3Fe2Ga2Al2O12", "space_group": "P2_1", "property": "magnetic ground state among collinear orders", "method": {"name": "r²SCAN+U (U = 2.5 eV on Fe)", "program": "dft", "known_error": "On oxides and halides with a U in our tests, it told rightly whether a magnet has a net moment or is an antiferromagnet in 158 of 184, missed measured ordered moments by 0.3 μB on average, and gave an order to 10 of 11 that really have none. Its competing phases and elements may have used any of our builds. Put on one zero, their energies agreed within 0.13 meV per atom in nine of ten, but about one magnetic run in fifty ended in another state."}, "notes": ["The moments are spins alone, and a site's is that within a sphere whose radius is about 0.4 of its atom's shortest bond.", "A label such as Fe1 counts that element's sites, in the structure's order.", "In our tests on oxides, the gap in r²SCAN with a U missed measured ones by 0.5 eV on average, and was about as often too wide as too narrow."], "caution": "Some of these results are doubtful; see the notes after them.", "values": {"magnetic_order": "antiferromagnetic", "kind_of_order_is_decided_in_this_method": true, "net_moment_μB_per_formula_unit": 0.0, "site_moments_μB": {"Fe1": [3.76, -3.76], "Fe2": [3.76, -3.76], "O4": [0.15, -0.15], "O6": [0.15, -0.15], "O7": [0.15, -0.15], "O8": [0.16, -0.16], "O9": [0.15, -0.15], "O10": [0.15, -0.15], "O11": [0.15, -0.15], "O12": [0.14, -0.14]}, "list_of_orders": [{"order": "spins opposed in none of the Fe1–Fe2 pairs at 5.18 Å, all at 5.34 Å, all of the Fe1–Fe1 pairs at 5.39 Å and all of the Fe1–Fe2 pairs at 5.42 Å", "energy_meV_per_magnetic_atom": -1.7}, {"order": "the ground state's order (spins opposed in none of the Fe1–Fe2 pairs at 5.18 Å, all at 5.34 Å, all of the Fe1–Fe1 pairs at 5.39 Å and half of the Fe1–Fe2 pairs at 5.42 Å)", "energy_meV_per_magnetic_atom": -1.7}, {"order": "spins opposed in none of the Fe1–Fe2 pairs at 5.18 Å, all at 5.34 Å, none of the Fe1–Fe1 pairs at 5.39 Å and half of the Fe1–Fe2 pairs at 5.42 Å", "energy_meV_per_magnetic_atom": -1.1}, {"order": "spins opposed in all of the Fe1–Fe2 pairs at 5.18 Å, all at 5.34 Å, all of the Fe1–Fe1 pairs at 5.39 Å and half of the Fe1–Fe2 pairs at 5.42 Å", "energy_meV_per_magnetic_atom": -1.0}, {"order": "parallel spins", "energy_meV_per_magnetic_atom": 0}]}, "structure": {"cell": {"a": 9.274, "b": 8.824, "c": 9.251, "beta": 119.59}, "sites": [["Ba", "2a", 0.0004, 0.0139, 0.0009], ["Ba", "2a", 0.3315, 0.9879, 0.6595], ["Ba", "2a", 0.3364, 0.5, 0.672], ["Fe", "2a", 0.3403, 0.199, 0.0146], ["Fe", "2a", 0.3303, 0.6936, 0.3422], ["Ga", "2a", 0.0159, 0.304, 0.6768], ["Ga", "2a", 0.3261, 0.7979, 0.006], ["Al", "2a", 0.0106, 0.6948, 0.6728], ["Al", "2a", 0.3127, 0.301, 0.333], ["O", "2a", 0.0749, 0.5051, 0.7163], ["O", "2a", 0.0907, 0.763, 0.5471], ["O", "2a", 0.1018, 0.781, 0.87], ["O", "2a", 0.118, 0.7799, 0.2304], ["O", "2a", 0.2061, 0.2007, 0.4154], ["O", "2a", 0.218, 0.2077, 0.7821], ["O", "2a", 0.2282, 0.283, 0.1163], ["O", "2a", 0.3534, 0.9959, 0.0789], ["O", "2a", 0.2838, 0.4923, 0.3654], ["O", "2a", 0.422, 0.6903, 0.2015], ["O", "2a", 0.4366, 0.7604, 0.8904], ["O", "2a", 0.4729, 0.7591, 0.5611]], "relaxed_in": "r²SCAN+U (U = 2.5 eV on Fe)", "starting_structure": "a calculated one from the Materials Project"}, "ground_state": {"method": "r²SCAN+U", "program": "dft", "energy_above_hull_meV_per_atom": 32}, "notes_on_the_results": {"notes": ["By their coarse meshes of k-points, the list's energies can be several meV off.", "The crystal's relaxation moved far from the starting structure.", "Spins are parallel out to 5.18 Å, and opposed in all of the Fe1–Fe2 pairs at 5.34 Å and in all of the Fe2–Fe2 pairs at 5.37 Å. The spins form alternating (010) layers, 4.4 Å apart.", "This is the lowest state found from 19 collinear starts. The list's distances and energies, per Fe, are from rougher runs with fewer k-points, on the structure relaxed from parallel spins. With the full k-points, and relaxed only where that promised a gain, this state lies 1.7 meV per Fe below parallel spins. Relaxing this order promised next to no gain, so its structure is the one to which the parallel start relaxed. The list leaves out further states, from −0.9 up."]}}